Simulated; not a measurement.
{"formula": "ZnBr2", "space_group": "I4_1/acd", "property": "point defect", "of": {"defect": "Se on Br's site", "site": ["Br", "32g", 0.0082, -0.0015, 0.8755]}, "method": {"name": "HSE06 supercell at one k-point, with the atoms held where r²SCAN+rVV10 left them after a search in PBEsol, and corrected for its size", "program": "VASP 6.6.1, with our DFT code for the band gap and the permittivities, and pydefect 0.10.1 for the correction"}, "notes": ["Only the nearest neighbours are listed, so longer bonds may be left out.", "The remaining notes are on the crystal's structure and ground state.", "The gap of a halide in r²SCAN+rVV10 is typically 25 to 35% too narrow, by our tests."], "caution": "Some of these results are doubtful; see the notes after them.", "structure": {"origin_choice": 2, "cell": {"a": 11.204, "c": 21.837}, "sites": [["Zn", "32g", 0.1159, 0.1244, 0.3128], ["Br", "16d", 0, 0.25, 0.0042], ["Br", "16e", 0.2429, 0, 0.25], ["Br", "32g", 0.0082, -0.0015, 0.8755]], "relaxed_in": "r²SCAN+rVV10", "starting_structure": "a measured one from the Crystallography Open Database"}, "values": {"host_band_gap_eV": 4.51, "stable_charges": [1, 0, -1], "transition_levels": [{"charges": "+1/0", "above_valence_band_eV": 1.08, "below_conduction_band_eV": 3.44}, {"charges": "0/-1", "above_valence_band_eV": 2.43, "below_conduction_band_eV": 2.08}]}, "ground_state": {"method": "r²SCAN+rVV10", "program": "our DFT code", "energy_above_hull_meV_per_atom": 0, "magnetic_order": "none"}, "notes_on_the_results": {"notes": ["Charges from +1 to −1 were calculated, in a supercell of 48 atoms whose images lie 11.2 Å apart. There, at one mean-value k-point, away from Γ, VASP relaxed twelve defect structures with PBEsol, and then, with r²SCAN+rVV10, the best at each charge that the defect held. A relaxation stops, often at its first step in the second functional, once it is predicted to gain under 4 meV more in the first or 8 meV in the second, and that gain is counted. One that runs out of steps may have up to 50 meV left. The size correction (after Kumagai and Oba) uses a static permittivity of 4.9 to 5.4 by axis. Of three sites it is on the one that is lowest at a charge of −1, by 0.00 and 0.01 eV in PBEsol. Its other charges were started only there, and on another site its levels may differ.", "VASP then ran HSE06 on three of the defect's structures and on the perfect cell, with the atoms held. Those are the states that were stable in r²SCAN or might become so, and the hybrid hasn't tested any other charge. The valence-band top is the perfect cell's highest level, moved by r²SCAN's step from its k-point to the true top, and the gap of 4.5 eV is HSE06's by our DFT code.", "As the Fermi level rises through the gap, the defect's charge goes from +1 to 0, then −1. (+1/0) lies 1.08 eV above the valence-band top and 3.44 eV below the conduction-band bottom. (0/−1) lies 2.43 eV above the valence-band top and 2.08 eV below the conduction-band bottom.", "Counting from the valence-band top, the study from r²SCAN+rVV10's energies, in the same gap, has (+1/0) at 0.86 eV; (0/−1) at 2.37 eV.", "At a charge of −1, it has 2 Zn at 2.29 Å, where Br had 2 Zn at 2.41 Å. At a charge of 0, with one unpaired electron and 84% of the atoms' spin on one Se, it has 2 Zn at 2.39 Å, where Br had 2 Zn at 2.41 Å. At a charge of +1, it has 1 Br at 2.41 Å and 2 Zn at 2.50 Å, where Br had 2 Zn at 2.41 Å, and lies 0.7 Å off the site, and one Br atom has moved 0.9 Å towards the defect's site.", "At a charge of +1 at least one starting structure didn't settle, or rearranged the whole cell, and is left out.", "HSE06 often makes so wide a gap too narrow, by a few tenths of an eV or, in the widest, by over 2 eV, so levels may lie further from one edge or both than is given, and one just inside the true gap may be missed.", "Another form of this crystal is 1 meV per atom lower, so this one may be unstable to a distortion that this supercell can't hold."], "on_the_method": {"known_error": "Only two deep acceptors' levels were checked, which were 0.06 and 0.13 eV deeper than measured."}}, "run_times": {"this_property": ["Our DFT code, r²SCAN single point (48 atoms, 2×2×2 k-mesh): 24 s on 4 vCPUs (AMD EPYC).", "Our DFT code, r²SCAN single point (48 atoms, 32 k-points): 14 s on 16 vCPUs (AMD EPYC).", "Our DFT code, r²SCAN single point with band energies, 3 runs (48 atoms): from 7 s (2×2×2 k-mesh, bands at 3 k-points) to 24 s (2×2×2 k-mesh, bands at 20 k-points) on 16 vCPUs (AMD EPYC), summing to 40 s.", "Our DFT code, HSE06 single point (48 atoms, 9 k-points): 2.9 min on 32 vCPUs (Intel Xeon).", "Our DFT code, r²SCAN DFPT Γ-point phonons, permittivity and Born charges with their ground state (48 atoms, 2×2×2 k-mesh, further k-points of its own for the field's response): 82 s on 16 vCPUs (AMD EPYC).", "pydefect, finite-size charge corrections, 13 runs: 2 to 3 s each on 4 vCPUs, summing to 27 s.", "Its runs, timed or not, include those on the perfect crystal, and the semilocal search for the defect's structures."]}}